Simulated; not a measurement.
{"formula": "Na2AgHgCl5", "space_group": "Cmc2_1", "property": "Bader charges", "method": {"name": "r²SCAN+rVV10, with Bader's analysis of the density", "program": "our DFT code", "known_error": "In our tests on over 100 crystals, our DFT code's and VASP's mean charges of an element differed by 0.01 e in the median, and by about 0.3 e at most, in perchlorates, where our DFT code's match a calculation with all the electrons."}, "notes": ["Sites are numbered by element in the order of the structure's list, and are given only where an element's atoms differ by 0.05 e or more.", "A Bader charge is not an oxidation state: in a salt it's usually smaller, and in an alloy it also counts how the atoms share the space.", "Our own script averages the atoms' charges, and gives any maximum of the density on a bond between two like atoms of a non-metal or metalloid to those atoms.", "The values leave out spin–orbit coupling.", "The remaining notes are on the crystal's structure and ground state.", "r²SCAN+rVV10 puts Cu's and Ag's filled d levels too high, so such a compound's gap is typically 1 to 2 eV too narrow, and can close."], "values": {"mean_charges_e": {"Na": 0.89, "Ag": 0.6, "Hg": 0.92, "Cl": -0.66}, "charges_of_unlike_sites_e": {"Cl1": -0.59, "Cl2": -0.71, "Cl3": -0.6, "Cl4": -0.62, "Cl5": -0.78}, "mean_basin_volumes_Å3": {"Na": 9.8, "Ag": 22.3, "Hg": 19.7, "Cl": 30.9}}, "structure": {"cell": {"a": 3.911, "b": 15.874, "c": 13.982}, "sites": [["Na", "4a", 0, 0.07, 0], ["Na", "4a", 0, 0.1456, 0.4047], ["Ag", "4a", 0, 0.4426, 0.2354], ["Hg", "4a", 0, 0.2479, 0.634], ["Cl", "4a", 0, 0.0886, 0.6091], ["Cl", "4a", 0, 0.2455, 0.9858], ["Cl", "4a", 0, 0.2734, 0.2678], ["Cl", "4a", 0, 0.4039, 0.6383], ["Cl", "4a", 0, 0.4837, 0.8945]], "relaxed_in": "r²SCAN+rVV10", "starting_structure": "a calculated one from the Alexandria database"}, "ground_state": {"method": "r²SCAN+rVV10", "program": "our DFT code", "energy_above_hull_meV_per_atom": 46, "magnetic_order": "none"}, "run_times": {"this_property": ["Our DFT code, r²SCAN+rVV10 single point with Bader charges (18 atoms, 96 k-points): 26 s on 16 vCPUs (Intel Xeon)."]}}